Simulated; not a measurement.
{"formula": "In4Bi", "space_group": "Cmce", "property": "relaxed structure and formation energy", "method": {"name": "r²SCAN+rVV10", "program": "dft"}, "notes": ["DFT took every step of the relaxation. No distortion of lower symmetry was looked for, except any that an order of spins or orbitals brings, so the crystal may be unstable against one.", "The hull is built from a list of measured and predicted phases of these elements, in the same method. Most of those were relaxed by a learned potential and then loosely by DFT, which in a few left the potential's cell as it was.", "Without spin–orbit coupling, which lowers free atoms of Tl, Pb, Bi and Po, the cohesive energy is too high.", "The states at the Fermi level are averaged over about 0.1 eV.", "The formation energy is relative to fcc In and rhombohedral Bi."], "caution": "Some of these results are doubtful; see the notes after them.", "structure": {"cell": {"a": 14.518, "b": 6.354, "c": 6.256}, "sites": [["In", "16g", 0.1514, 0.1756, 0.3281], ["Bi", "4a", 0, 0, 0]], "relaxed_in": "r²SCAN+rVV10", "before_relaxation": {"source": "a calculated one from the Alexandria database", "space_group": "Cmce", "cell": {"a": 12.075, "b": 7.932, "c": 6.37}, "sites": [["In", "16g", 0.1415, 0.1686, 0.3846], ["Bi", "4a", 0, 0, 0]]}}, "values": {"formation_energy_eV_per_atom": 0.021, "energy_above_hull_meV_per_atom": null, "cohesive_energy_eV_per_atom": 2.61, "band_gap_eV": 0.0, "states_at_fermi_level_per_eV_per_atom": 0.44, "unenhanced_sommerfeld_coefficient_mJ_per_K2_per_mol_of_atoms": 1.05, "density_g_per_cm3": 7.69, "volume_Å3_per_atom": 28.85, "magnetic_order": "none", "formation_energy_with_spin_orbit_eV_per_atom": 0.028, "band_gap_with_spin_orbit_eV": 0.0, "states_at_fermi_level_with_spin_orbit_per_eV_per_atom": 0.46, "dimensions_of_bonding": 3, "is_polar": false, "nearest_neighbours_Å": {"In–In": 3.03, "In–Bi": 3.2}, "neighbours": {"In": "7 In at 3.03 to 3.70 Å and 2 Bi at 3.20 and 3.21 Å", "Bi": "8 In (4 at 3.20 and 4 at 3.21 Å) [distorted cube]"}, "lowest_mixture_of_other_formulas": null, "energy_above_that_mixture_meV_per_atom": null}, "notes_on_the_results": {"notes": ["The values with spin–orbit coupling rest on a further run, with no atom moved. All the others leave it out. The coupling's change in the states at the Fermi level is only rough, above all near a band's edge, since its tetrahedra aren't corrected for the bands' curvature.", "The crystal's relaxation moved far from the starting structure.", "Started from a learned potential's guess instead, DFT relaxes the crystal into another form, which isn't clearly lower.", "Another structure of this formula, one from the Materials Project in space group C2/m, lies 31 meV per atom above the crystal.", "No moments survive from a start with parallel spins."], "on_the_method": {"known_error": "On compounds with a large volume per atom in our tests, it missed measured formation enthalpies by 0.06 eV per atom and volumes by 1.7% on average. Its competing phases and elements may have used any of our builds. Put on one zero, their energies agreed within 0.13 meV per atom in nine of ten, but about one magnetic run in fifty ended in another state."}}, "run_times": {"relaxation_and_ground_state": ["The learned potential PET-MAD, first guess at the structure, which DFT may not use (10 atoms): 21 s on 4 vCPUs (AMD EPYC).", "r²SCAN+rVV10 single point, 4 runs (10 atoms): from 10 s (120 k-points, light settings) to 25 s (36 k-points, spin-polarised) on 4 vCPUs (Intel Xeon), summing to 69 s.", "r²SCAN+rVV10 single point, 4 runs (10 atoms): from 5 s (120 k-points, spin-polarised, light settings) to 22 s (336 k-points) on 16 vCPUs (Intel Xeon), summing to 50 s.", "r²SCAN+rVV10 relaxation, 6 runs (10 atoms): from 6 s (75 k-points, 2 steps) to 30 s (336 k-points, 6 steps) on 16 vCPUs (Intel Xeon), summing to 1.9 min.", "r²SCAN+rVV10 single point with band energies (10 atoms, 160 k-points, bands at 166 k-points): 23 s on 16 vCPUs (Intel Xeon).", "r²SCAN+rVV10 single point with density of states (10 atoms, 90 k-points, 720-point k-mesh for the density of states): 19 s on 16 vCPUs (Intel Xeon).", "r²SCAN+rVV10+SOC single point with density of states (10 atoms, 90 k-points, 720-point k-mesh for the density of states): 53 s on 16 vCPUs (Intel Xeon).", "Together these used 76 vCPU-minutes."]}}